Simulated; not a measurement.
{"formula": "Li2GaAlSe4", "space_group": "I-4", "property": "lattice thermal conductivity", "of": {"temperature_K": 300}, "method": {"name": "the phonons' Boltzmann equation with three-phonon, four-phonon and isotope scattering, and wave-like tunnelling between branches, on forces from r²SCAN", "program": "The DFT code, phono3py 4.13 and FourPhonon 1.3, with our own scripts for the force constants", "known_error": "In our test of r²SCAN near 300 K on 44 crystals that are bonded in three dimensions, it lay typically 13% above single crystals' measured values and 50% above polycrystals', and one in ten was off by a factor of 2."}, "notes": ["Ga and Al are ordered here on sites with like surroundings, over which a real sample may mix them at random. The conductivity is the ordered model's. Scattering by disorder is left out, so the disordered alloy's may be several times lower, above all where it mixes unlike masses.", "The conductivity is a mean over directions, for the perfect lattice as it is at 0 K, whether or not that survives to this temperature.", "The force constants were fitted to the forces in 178 randomly displaced supercells, with Born charges found by perturbation theory with r²SCAN.", "The strongest bonds set the cubic forces' share, which says little of a loosely held atom.", "The carriers' medians are weighted by the heat that each mode carries, and that of the free path needn't be the product of the other two. These medians follow whichever modes still carry the heat, so more scattering can raise them.", "Branches are counted from the lowest at each wavevector.", "The phonons' mesh has 1,210 wavevectors, and a listed mode's share of the heat is that of all its equivalent wavevectors together. The modes nearest Γ also stand for the longer waves that the mesh misses, so their shares, and those of the lowest frequencies, depend on the mesh.", "Tunnelling between branches is in the conductivity, and is left out of the shares of the heat and of the medians.", "The grains' walls are taken to scatter every phonon. The values by axis within one grain include tunnelling.", "Wavevectors q are in the reciprocal axes of the conventional cell.", "The remaining notes are on the crystal's structure and ground state.", "The gap in r²SCAN is typically 20 to 30% too narrow, by our tests."], "values": {"conductivity_W_per_m_K": 10, "conductivity_by_axis_W_per_m_K": {"a": 8.8, "b": 8.8, "c": 12}, "isotopically_pure_conductivity_W_per_m_K": 10, "conductivity_in_100_nm_grains_W_per_m_K": 4.7, "conductivity_by_axis_within_one_100_nm_grain_W_per_m_K": {"a": 4.3, "b": 4.3, "c": 5.6}, "frequency_below_which_heat_is_carried_in_100_nm_grains_cm-1": {"50%": 53, "90%": 109}, "percent_of_heat_by_the_lowest_three_branches_in_100_nm_grains": 68, "lattice_thermal_diffusivity_mm2_per_s": 6.3, "isochoric_heat_capacity_MJ_per_m3_K": 1.6, "heat_carriers": {"median_free_path_nm": 130, "median_speed_km_per_s": 2.2, "median_lifetime_ps": 51, "percent_of_heat_capacity_that_carries_half_the_heat": 1.2}, "frequency_below_which_heat_is_carried_cm-1": {"50%": 40, "90%": 95}, "percent_of_heat_by_frequency_cm-1": {"0 to 20": 12, "20 to 40": 35, "40 to 60": 31, "60 to 80": 7, "80 to 100": 6, "100 to 120": 5, "over 120": 3}, "percent_of_heat_by_branch": {"1": 31, "2": 34, "3": 19, "4": 2, "5": 2, "6": 3, "7 to 24": 10}, "modes_that_carry_the_most_heat": [{"branch": 2, "at": "q = (1/11, 0, 0)", "equivalent_wavevectors": 4, "frequency_cm-1": 14, "speed_km_per_s": 2.7, "lifetime_ps": 370, "percent_of_heat": 3.4}, {"branch": 3, "at": "q = (1/11, 0, 1/5)", "equivalent_wavevectors": 8, "frequency_cm-1": 35, "speed_km_per_s": 4.2, "lifetime_ps": 72, "percent_of_heat": 3.1}, {"branch": 2, "at": "q = (1/11, 0, 1/5)", "equivalent_wavevectors": 8, "frequency_cm-1": 22, "speed_km_per_s": 2.6, "lifetime_ps": 150, "percent_of_heat": 2.5}, {"branch": 3, "at": "q = (1/11, 0, 0)", "equivalent_wavevectors": 4, "frequency_cm-1": 20, "speed_km_per_s": 3.8, "lifetime_ps": 120, "percent_of_heat": 2.1}, {"branch": 1, "at": "q = (1/11, 0, 0)", "equivalent_wavevectors": 4, "frequency_cm-1": 10, "speed_km_per_s": 2.0, "lifetime_ps": 390, "percent_of_heat": 2.0}, {"branch": 2, "at": "q = (1/11, 1/11, 1/5)", "equivalent_wavevectors": 8, "frequency_cm-1": 22, "speed_km_per_s": 2.3, "lifetime_ps": 160, "percent_of_heat": 1.9}, {"branch": 1, "at": "q = (0, 0, 1/5)", "equivalent_wavevectors": 2, "frequency_cm-1": 17, "speed_km_per_s": 2.7, "lifetime_ps": 320, "percent_of_heat": 1.9}, {"branch": 2, "at": "q = (0, 0, 1/5)", "equivalent_wavevectors": 2, "frequency_cm-1": 17, "speed_km_per_s": 2.7, "lifetime_ps": 320, "percent_of_heat": 1.9}], "heat_capacity_weighted_anharmonic_linewidth_percent_of_frequency": 1.0, "cubic_forces_at_classical_thermal_displacements_percent_of_harmonic": 20, "four_phonon_percent_of_heat_carrying_phonons_scattering": 12, "tunnelling_percent_of_conductivity": 1}, "structure": {"cell": {"a": 5.876, "c": 10.784}, "sites": [["Li", "2a", 0, 0, 0], ["Li", "2c", 0, 0.5, 0.25], ["Ga", "2b", 0, 0, 0.5], ["Al", "2d", 0, 0.5, 0.75], ["Se", "8g", 0.2289, 0.2508, 0.6262]], "relaxed_in": "r²SCAN", "starting_structure": "a calculated one from the Open Quantum Materials Database"}, "ground_state": {"method": "r²SCAN", "program": "dft", "energy_above_hull_meV_per_atom": 1, "magnetic_order": "none"}, "notes_on_the_results": {"notes": ["The conductivity would be 14% higher without four-phonon scattering, and unchanged in the relaxation-time approximation.", "Our own correction for the longest sound waves, which phono3py's mesh samples poorly, gives 11% of the conductivity.", "By the fitted force constants, the lowest optical mode at Γ is 79 cm⁻¹, with 88% of its kinetic energy on Se; and the lowest mode of the waves that double the cell, at q = (1/2, 0, 1/2), is 47 cm⁻¹, with 72% of its kinetic energy on Se and 20% on Ga. A mode can be low because its atoms are heavy, so these shares needn't show which atom is held most loosely.", "A separate calculation of its harmonic spectrum, by frozen waves, found no imaginary mode at its own wavevectors."]}, "run_times": {"this_property": ["Drawing of randomly displaced supercells: 1 s on 4 vCPUs (AMD EPYC).", "r²SCAN single point, 96 runs: from 7 s (40 atoms, 2×2×2 k-mesh) to 28 s (40 atoms, 12 k-points) on 16 vCPUs, summing to 21 min.", "r²SCAN single point, 86 runs: from 14 s (24 atoms, 9 k-points) to 47 s (32 atoms, 9 k-points) on 4 vCPUs (Intel Xeon), summing to 36 min.", "r²SCAN DFPT permittivity and Born charges with their ground state (8 atoms, 4×4×4 k-mesh, further k-points of its own for the field's response): 15 s on 16 vCPUs (Intel Xeon).", "phono3py and FourPhonon, phonon Boltzmann transport with three-phonon scattering and randomly sampled four-phonon processes, after a fit of force constants to given forces (8 atoms, 1,210 three-phonon q-points): 2.4 min on 16 vCPUs (AMD EPYC).", "Together these used 8.6 vCPU-hours."]}}